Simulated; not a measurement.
{"formula": "Y2RuAl", "space_group": "P4/mmm", "property": "orbital make-up of the electronic states", "method": {"name": "r²SCAN, with Löwdin's projections of the states", "program": "our DFT code", "known_error": "In our tests on 61 crystals, our DFT code and VASP agreed within 0.05 eV on a centre and 1 point on a share nine times in ten, but another choice of orbitals often changes a share by 10 to 60% of itself, and typically moves a centre by 0.1 eV, or by 0.3 for an early metal's d and 0.7 for a metal's p."}, "notes": ["Our DFT code projects the states on free atoms' orbitals, made orthogonal by Löwdin's method, and our own script averages over energy, so counts and shares are approximate.", "A shell's centre is the mean energy of the middle 80% of its filled states, over all its element's atoms, and its marks are the means around their 10% and 90% points. Its count includes its share of the bonds, so a formally empty shell has one too.", "Energies are from the Fermi level, and states are counted down to −12 eV, or −17 for Y 4d and Al 3p. A shell may have gaps between its marks, so its centre is a mean and needn't be a level. Weight in a distant band can pull a mark far out, and the centre too.", "Densities of states are of both spins, and are converged to about 5%, except beside narrow peaks and in dips. Those at the Fermi level are averaged over about 0.1 eV, so beside a steep edge they take in its tail.", "The rest of the states lies in shells that aren't named, such as most elements' outer s, or in no orbital, as between the atoms. Most metals' empty p shells aren't projected on, so their neighbours' counts and shares take in part of that weight.", "The d shell of Y is wide enough to take in part of the neighbours' states, so its weight in the filled states and at the Fermi level can be too high."], "values": {"filled_shells": {"Y 4d": {"electrons_per_atom": 2.1, "centre_eV": -1.88, "lower_mark_eV": -4.0, "upper_mark_eV": -0.4}, "Ru 4d": {"electrons_per_atom": 7.4, "centre_eV": -1.72, "lower_mark_eV": -2.7, "upper_mark_eV": -0.9}, "Al 3p": {"electrons_per_atom": 2.2, "centre_eV": -1.85, "lower_mark_eV": -4.4, "upper_mark_eV": -0.4}}, "states_at_the_fermi_level_per_eV_per_atom": 0.47, "mean_states_per_eV_per_atom_in_ranges_from_the_fermi_level": {"−1.5 to 0 eV": 0.95, "−0.3 to 0 eV": 0.57, "0 to 0.3 eV": 0.38, "0 to 1.5 eV": 0.46}, "shares_at_the_fermi_level_percent": {"Y 4d": 48, "Al 3p": 21, "Ru 4d": 18, "the rest": 13}, "states_at_the_fermi_level_per_eV_per_atom_of_its_element": {"Y 4d": 0.45, "Ru 4d": 0.34, "Al 3p": 0.4}}, "structure": {"cell": {"a": 3.501, "c": 7.073}, "sites": [["Y", "2g", 0, 0, 0.2288], ["Ru", "1c", 0.5, 0.5, 0], ["Al", "1d", 0.5, 0.5, 0.5]], "relaxed_in": "r²SCAN", "starting_structure": "a calculated one from the Open Quantum Materials Database"}, "ground_state": {"method": "r²SCAN", "program": "our DFT code", "energy_above_hull_meV_per_atom": 88, "magnetic_order": "none"}, "notes_on_the_results": {"notes": ["Within 1.5 eV of the Fermi level the density of states, per eV and atom and averaged over about 0.1 eV, is highest (2.34) at the lower end of that range. Within 1.5 eV of the Fermi level it is lowest (0.31) at +0.40 eV.", "The remaining notes are on the crystal's structure and ground state.", "Another structure of this formula, one built by analogy with a form of Ce₂RuAl, in space group P6_3cm, lies 26 meV per atom below the crystal."]}, "run_times": {"this_property": ["Our DFT code, r²SCAN single point with density of states (4 atoms, 500 k-points, 3,610-point k-mesh for the density of states): 15 s on 4 vCPUs (Intel Xeon)."]}}